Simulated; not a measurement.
{"formula": "CaAl2Si2", "space_group": "P-3m1", "property": "thermal expansion", "method": {"name": "the quasi-harmonic approximation to first order (Grüneisen's relation), by finite displacements in r²SCAN", "program": "The DFT code for the forces and stresses, with our own scripts for the phonons and their sums", "known_error": "In our test of r²SCAN on 24 metals, mostly elements, the mean coefficient near 300 K was typically 10% from the measured one, and nine in ten were within 27%, while along an axis r²SCAN and PBEsol differed by up to 7 × 10⁻⁶/K in seven metals, and by 17 in a layered one."}, "notes": ["The phonons are frozen waves at 3 special wavevectors, in supercells of up to 20 atoms, with the crystal pulled and pushed by up to 0.8%.", "The modes and the stiffness are kept as at 0 K, so above 300 K a real crystal's coefficient usually rises further than these do.", "The full quasi-harmonic approximation, which lets the crystal soften as it swells and here, as a simplification, takes each frequency as a straight line in the strain, is no surer than the first order.", "In our test, a finer set of wavevectors typically moved the Grüneisen parameter of a group of modes by under 0.1, but by up to 0.4, and its mean frequency by up to 6%.", "The listed modes are at the volume of 0 K, and their Grüneisen parameters are for pressure from all sides. A single mode's is less sure than a group's, above all at a low frequency.", "In a metal the axes are much less sure than their mean.", "Left out are defects, melting and other changes of phase, and any anharmonicity beyond the modes' shift with strain.", "A mean coefficient is over the directions, and at one temperature unless a range is named. The bulk moduli are Reuss's bound. Those at 0 and 300 K are the static lattice's at those temperatures' volumes, so they have only the softening that comes from swelling. The modes are grouped by frequency, and their Grüneisen parameters are weighted by heat capacity. Those, the thermal pressures and any compliances are at the volume of 0 K with zero-point motion, and the mean coefficient is the thermal pressure over three times the modulus there.", "Wavevectors q are in the reciprocal axes of the conventional cell."], "caution": "Some of these results are doubtful; see the notes after them.", "structure": {"cell": {"a": 4.139, "c": 7.103}, "sites": [["Ca", "1a", 0, 0, 0], ["Al", "2d", "1/3", "2/3", 0.3713], ["Si", "2d", "1/3", "2/3", 0.7346]], "relaxed_in": "r²SCAN", "starting_structure": "a measured one from the Crystallography Open Database"}, "values": {"mean_linear_expansion_at_300_K_1e-6_per_K": 10.8, "expansion_by_axis_at_300_K_1e-6_per_K": {"a": 8.5, "b": 8.5, "c": 15.2}, "thermal_pressure_by_axis_at_300_K_MPa_per_K": {"a": 2.0, "b": 2.0, "c": 2.1}, "compliances_at_0_K_per_TPa": {"S11 + S12": 5.8, "S13": -1.55, "S33": 10.2}, "mean_linear_expansion_by_temperature_1e-6_per_K": {"100 K": 5.2, "200 K": 9.3, "300 K": 10.8, "400 K": 11.3, "500 K": 11.6, "700 K": 11.9, "1000 K": 12.0, "1300 K": null}, "mean_linear_expansion_from_300_to_1000_K_1e-6_per_K": 11.7, "fully_quasi_harmonic_expansion_at_300_K_1e-6_per_K": 11.2, "mean_gruneisen_parameter_at_300_K": 1.2, "mean_frequency_by_third_of_the_modes_cm-1": {"lowest": 142, "middle": 235, "highest": 362}, "gruneisen_parameter_by_third_of_the_modes": {"lowest": 1.2, "middle": 1.2, "highest": 1.2}, "part_of_mean_expansion_by_third_of_the_modes_1e-6_per_K": {"lowest": 3.9, "middle": 3.8, "highest": 3.1}, "thermal_pressure_at_300_K_MPa_per_K": 2.1, "zero_point_swelling_percent_of_volume": 0.65, "volume_at_300_K_Å3_per_atom": 21.33, "density_at_300_K_g_per_cm3": 2.34, "static_bulk_modulus_GPa": 66, "bulk_modulus_at_0_K_GPa": 64, "bulk_modulus_at_300_K_GPa": 63, "heat_capacity_at_constant_pressure_at_300_K_J_per_K_mol_atoms": 22.3, "specific_heat_at_300_K_J_per_g_K": 0.742, "electrons_part_of_heat_capacity_J_per_K_mol_atoms": 0.1, "calculated_wavevectors": [{"at": "q = (1/4, 0, 1/4)", "percent_of_zone": 25.0, "modes_as_cm-1_and_gruneisen_parameter": [[86, 0.4], [88, 0.2], [144, 1.1], [155, 1.3], [170, 2.08], [179, 1.88], [200, 1.54], [214, 1.39], [239, 1.18], [306, 1.18], [327, 1.23], [365, 1.2], [371, 1.22], [384, 1.0], [388, 0.94]]}, {"at": "q = (0, 1/4, 1/4)", "percent_of_zone": 25.0, "modes_as_cm-1_and_gruneisen_parameter": [[102, 1.3], [110, 1.2], [127, 1.0], [154, 1.5], [164, 1.5], [180, 1.88], [192, 1.31], [217, 1.25], [240, 1.19], [310, 1.28], [325, 1.25], [363, 1.17], [373, 1.24], [379, 1.05], [398, 0.9]]}, {"at": "q = (1/4, 1/4, 1/4)", "percent_of_zone": 50.0, "modes_as_cm-1_and_gruneisen_parameter": [[130, 0.7], [140, 0.8], [153, 1.9], [171, 0.9], [180, 1.49], [201, 1.33], [212, 0.81], [237, 1.12], [250, 1.3], [304, 1.19], [328, 1.31], [349, 1.21], [361, 1.24], [368, 1.2], [381, 1.18]]}]}, "measured": ["Measured: volume 21.11 Å³/atom (diffraction)."], "ground_state": {"method": "r²SCAN", "program": "dft", "energy_above_hull_meV_per_atom": 0, "magnetic_order": "none"}, "notes_on_the_results": {"notes": ["The wavevectors were chosen by the learned potentials PET-OMAD and PET-MAD, which give 13.3 and 10.0 × 10⁻⁶/K for the mean coefficient at 300 K, on structures that the potentials relaxed and DFT didn't. In our tests such a set typically missed a denser one's mean coefficient by 1%, and one time in ten by 4%, and an axis by three times as much.", "By 1300 K its length along an axis has changed by over 1.7%, beyond which this first-order theory isn't trusted. At face value, and if the crystal stays solid, its mean coefficient is 12.0 × 10⁻⁶/K at 1300 K, which isn't counted as a result.", "No mode at these wavevectors has a negative Grüneisen parameter.", "In DFT the crystal has no imaginary mode at the wavevectors that were calculated for these numbers, near the volume that zero-point motion gives it. The electrons are smeared by 0.25 eV, which can hide an instability that comes from states near the Fermi level. The crystal is stable throughout the zone in the learned potentials PET-OMAD, PET-MAD and PET-OMat, on structures that the potentials relaxed and DFT didn't.", "A separate calculation of its harmonic spectrum, by frozen waves, found no imaginary mode at its own wavevectors."]}, "run_times": {"this_property": ["The learned potential PET-OMAD, relaxation, and quasi-harmonic phonons in supercells (5-atom unit cell): 50 s on 4 vCPUs (Intel Xeon).", "The learned potential PET-MAD, relaxation, and quasi-harmonic phonons in supercells (5-atom unit cell): 53 s on 4 vCPUs (Intel Xeon).", "The learned potential PET-OMat, relaxation, and quasi-harmonic phonons in supercells (5-atom unit cell): 41 s on 4 vCPUs (Intel Xeon).", "r²SCAN single point, 14 runs (5 atoms, 1,029 k-points): 11 to 18 s each on 4 vCPUs (Intel Xeon), summing to 3.4 min.", "r²SCAN single point, 72 runs (20 atoms, 64 k-points): 6 to 28 s each on 16 vCPUs, summing to 12 min.", "Together these used 3.5 vCPU-hours."]}}